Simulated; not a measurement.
{"formula": "ScAg", "space_group": "Pm-3m", "property": "Bader charges", "method": {"name": "r²SCAN, with Bader's analysis of the density", "program": "our DFT code", "known_error": "In our tests on over 100 crystals, our DFT code's and VASP's mean charges of an element differed by 0.01 e in the median, and by about 0.3 e at most, in perchlorates, where our DFT code's match a calculation with all the electrons."}, "notes": ["A Bader charge is not an oxidation state: in a salt it's usually smaller, and in an alloy it also counts how the atoms share the space.", "Our own script averages the atoms' charges, and gives any maximum of the density on a bond between two like atoms of a non-metal or metalloid to those atoms.", "Electrons between the atoms, as in an electride, count as an atom's unless the density has a maximum there."], "values": {"mean_charges_e": {"Sc": 1.55, "Ag": -1.55}, "mean_basin_volumes_Å3": {"Sc": 12.1, "Ag": 27.7}}, "structure": {"cell": {"a": 3.415}, "sites": [["Sc", "1a", 0, 0, 0], ["Ag", "1b", 0.5, 0.5, 0.5]], "relaxed_in": "r²SCAN", "starting_structure": "a measured one from the Crystallography Open Database"}, "ground_state": {"method": "r²SCAN", "program": "our DFT code", "energy_above_hull_meV_per_atom": 0, "magnetic_order": "none"}, "run_times": {"this_property": ["Our DFT code, r²SCAN single point with Bader charges (2 atoms, 5,324 k-points): 3 s on 4 vCPUs (AMD EPYC)."]}}